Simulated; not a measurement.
{"formula": "AcZnIO6", "space_group": "P312", "property": "effective masses", "method": {"name": "r²SCAN without spin–orbit coupling or phonons, as the bare bands' conductivity masses, averaged over each edge's carriers at 300 K", "program": "The DFT code and BoltzTraP2 26.3.1"}, "notes": ["A carrier's mass is the harmonic mean over directions.", "The distance to the next band is the least at one k-point, among the states within 0.1 eV of the edge.", "Spin–orbit coupling on its heavy atoms can change the masses markedly.", "Coordinates of k are in the reciprocal axes of the conventional cell.", "The remaining notes are on the crystal's structure and ground state.", "The gap in r²SCAN is typically 20 to 30% too narrow, by our tests."], "caution": "Some of these results are doubtful; see the notes after them.", "structure": {"cell": {"a": 5.285, "c": 5.322}, "sites": [["Zn", "1a", 0, 0, 0], ["Ac", "1d", "1/3", "2/3", 0.5], ["I", "1e", "2/3", "1/3", 0], ["O", "6l", 0.3637, 0.0551, 0.7961]], "relaxed_in": "r²SCAN", "starting_structure": "a calculated one from the Alexandria database"}, "values": {"electron_mass_mₑ": 0.57, "electron_masses_by_direction_mₑ": {"in the ab plane": 0.59, "along c": 0.54}, "electron_density_of_states_mass_mₑ": 0.55, "effective_density_of_conduction_states_at_300_K_per_cm3": 1e+19, "conduction_bottom_at": "Γ", "distance_to_the_next_conduction_band_eV": 3.56, "hole_mass_mₑ": 5.4, "hole_masses_by_direction_mₑ": {"in the ab plane": 7.0, "along c": 3.8}, "hole_density_of_states_mass_mₑ": 11, "effective_density_of_valence_states_at_300_K_per_cm3": 9.4e+20, "valence_top_at": "near k = (0.17, 0, 0)", "distance_to_the_next_valence_band_eV": 0.0}, "ground_state": {"method": "r²SCAN", "program": "dft", "energy_above_hull_meV_per_atom": 0, "magnetic_order": "none"}, "notes_on_the_results": {"on_the_method": {"known_error": "We have no test on bands as narrow as its holes', whose masses depend strongly on the functional, and whose real carriers often hop as small polarons, while in our tests the electrons' masses of 12 semiconductors were 8% off HSE06's."}}, "run_times": {"this_property": ["r²SCAN single point with band energies, 3 runs (9 atoms, 81 k-points): from 9 s (bands at 65 k-points) to 14 s (bands at 34 k-points) on 4 vCPUs, summing to 32 s.", "r²SCAN single point with band energies, 3 runs (9 atoms, 81 k-points): from 8 s (bands at 208 k-points) to 18 s (bands at 320 k-points) on 16 vCPUs, summing to 38 s.", "BoltzTraP2, band interpolation and Boltzmann transport (9 atoms, 3 bands, 283 irreducible k-points): 7 s on 4 vCPUs (AMD EPYC).", "Together these used 13 vCPU-minutes."]}}